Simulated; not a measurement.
{"formula": "Sr2CaAu", "space_group": "Cmcm", "property": "orbital make-up of the electronic states", "method": {"name": "r²SCAN, with Löwdin's projections of the states", "program": "our DFT code", "known_error": "In our tests on 61 crystals, our DFT code and VASP agreed within 0.05 eV on a centre and 1 point on a share nine times in ten, but another choice of orbitals often changes a share by 10 to 60% of itself, and typically moves a centre by 0.1 eV, or by 0.3 for an early metal's d and 0.7 for a metal's p."}, "notes": ["Our DFT code projects the states on free atoms' orbitals, made orthogonal by Löwdin's method, and our own script averages over energy, so counts and shares are approximate.", "A shell's centre is the mean energy of the middle 80% of its filled states, over all its element's atoms, and its marks are the means around their 10% and 90% points. Its count includes its share of the bonds, so a formally empty shell has one too.", "Energies are from the Fermi level, and states are counted down to −12 eV. A shell may have gaps between its marks, so its centre is a mean and needn't be a level. Weight in a distant band can pull a mark far out, and the centre too.", "Densities of states are of both spins, and are converged to about 5%, except beside narrow peaks and in dips. Those at the Fermi level are averaged over about 0.1 eV, so beside a steep edge they take in its tail.", "The rest of the states lies in shells that aren't named, such as most elements' outer s, or in no orbital, as between the atoms. Most metals' empty p shells aren't projected on, so their neighbours' counts and shares take in part of that weight.", "The empty d shells of Sr and Ca are projected on for the shares, and not for the counts.", "The d shells of Sr and Ca are wide enough to take in part of the neighbours' states, so their weight at the Fermi level can be too high.", "These states are calculated without spin–orbit coupling, which would split Au 5d."], "structure": {"cell": {"a": 4.222, "b": 14.047, "c": 10.41}, "sites": [["Sr", "8f", 0, 0.1425, 0.0683], ["Ca", "4c", 0, 0.4122, 0.25], ["Au", "4c", 0, 0.76, 0.25]], "relaxed_in": "r²SCAN", "starting_structure": "a calculated one from the Alexandria database"}, "values": {"filled_shells": {"Au 5d": {"electrons_per_atom": 9.9, "centre_eV": -4.73, "lower_mark_eV": -4.9, "upper_mark_eV": -4.6}}, "states_at_the_fermi_level_per_eV_per_atom": 1.05, "mean_states_per_eV_per_atom_in_ranges_from_the_fermi_level": {"−1.5 to 0 eV": 0.54, "−0.3 to 0 eV": 0.8, "0 to 0.3 eV": 1.06, "0 to 1.5 eV": 1.14}, "shares_at_the_fermi_level_percent": {"Sr 4d": 51, "Ca 3d": 14, "Au 5d": 1, "the rest": 34}, "states_at_the_fermi_level_per_eV_per_atom_of_its_element": {"Sr 4d": 1.07, "Ca 3d": 0.58, "Au 5d": 0.041}}, "ground_state": {"method": "r²SCAN", "program": "our DFT code", "energy_above_hull_meV_per_atom": 25, "magnetic_order": "none"}, "notes_on_the_results": {"notes": ["Within 1.5 eV of the Fermi level the density of states, per eV and atom and averaged over about 0.1 eV, is highest (1.29) at +1.05 eV. Within 1.5 eV of the Fermi level it is lowest (0.35) at −1.20 eV.", "The remaining notes are on the crystal's structure and ground state.", "Another structure of this formula, one from Alexandria in space group Pnma, lies 15 meV per atom below the crystal."]}, "run_times": {"this_property": ["Our DFT code, r²SCAN single point with density of states, 2 runs (8 atoms, 324 k-points, 1,792-point k-mesh for the density of states): 27 to 35 s each on 16 vCPUs (AMD EPYC).", "Of these, the runs added for the analysis of the shells (methods run: r²SCAN) used 7.2 vCPU-minutes.", "Of these, the runs added for the analysis of the Fermi level (methods run: r²SCAN) used 9.3 vCPU-minutes.", "A calculation may also rest on runs that weren't added for it."]}}